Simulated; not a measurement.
{"formula": "CsKMn2Cl6", "space_group": "C2/c", "property": "orbital make-up of the electronic states", "method": {"name": "r²SCAN+U+rVV10 (U = 1.7 eV on Mn), with Löwdin's projections of the states", "program": "our DFT code", "known_error": "In our tests on eleven compounds of Cr to Ni, VASP's U, which acts on other orbitals than our DFT code's, gave the d states 1 to 9 points more of the valence edge, in one made the lowest empty state another band's, and moved the d states' centre up by up to 0.4 eV and the anion's p down by up to 0.6 in the five where those were compared, while another choice of orbitals often changes a share by 10 to 60% of itself."}, "notes": ["Our DFT code projects the states on free atoms' orbitals, made orthogonal by Löwdin's method, and our own script averages over energy, so counts and shares are approximate.", "A shell's centre is the mean energy of the middle 80% of its filled states, over all its element's atoms, and its marks are the means around their 10% and 90% points. Its count includes its share of the bonds, so a formally empty shell has one too.", "Energies are from the valence-band top, and states are counted down to −12 eV, or −17 for Cs 5p, K 3p and Cl 3p. A shell may have gaps between its marks, so its centre is a mean and needn't be a level. Weight in a distant band can pull a mark far out, and the centre too.", "The U lowers the filled states of the shell that it acts on and raises the empty ones, so these figures depend on its size.", "The shares of the highest filled and the lowest empty state are means over any states that are degenerate with them. Those within 0.3 eV can differ, since a flatter band nearby can outweigh that state.", "The rest of the states lies in shells that aren't named, such as most elements' outer s, or in no orbital, as between the atoms. At the lowest empty state it is so large that the named shells are a poor description. Most metals' empty p shells aren't projected on, so their neighbours' counts and shares take in part of that weight.", "The empty d shell of Cs isn't projected on, so the other atoms' shares take in part of that weight.", "These states are calculated without spin–orbit coupling, which would split Cs 5p.", "The remaining notes are on the crystal's structure and ground state.", "In our tests on five chlorides and bromides, the gap in r²SCAN with a U was up to 1.5 eV too narrow.", "r²SCAN+U+rVV10 can choose the wrong magnetic order, or give one to a crystal that really has none."], "values": {"filled_shells": {"Cs 5p": {"electrons_per_atom": 6.0, "centre_eV": -6.24, "lower_mark_eV": -6.3, "upper_mark_eV": -6.0}, "K 3p": {"electrons_per_atom": 6.0, "centre_eV": -11.18, "lower_mark_eV": -11.2, "upper_mark_eV": -11.1}, "Mn 3d": {"electrons_per_atom": 5.2, "centre_eV": -2.25, "lower_mark_eV": -3.5, "upper_mark_eV": -0.2}, "Cl 3p": {"electrons_per_atom": 5.7, "centre_eV": -1.57, "lower_mark_eV": -3.3, "upper_mark_eV": -0.4}}, "shares_within_0.3_eV_of_the_valence_band_top_percent": {"Cl 3p": 68, "Mn 3d": 30, "the rest": 2}, "shares_within_0.3_eV_of_the_conduction_band_bottom_percent": {"Mn 3d": 71, "Cl 3p": 3, "the rest": 26}, "shares_of_the_highest_filled_state_percent": {"Cl 3p": 67, "Mn 3d": 31, "the rest": 2}, "shares_of_the_lowest_empty_state_percent": {"Mn 3d": 7, "Cl 3p": 3, "the rest": 89}}, "structure": {"cell": {"a": 14.17, "b": 12.64, "c": 7.331, "beta": 103.79}, "sites": [["Cs", "4e", 0, 0.1844, 0.25], ["K", "4e", 0, 0.6042, 0.25], ["Mn", "8f", 0.2185, 0.092, 0.7577], ["Cl", "8f", 0.1132, 0.4148, 0.1573], ["Cl", "8f", 0.1417, 0.0284, 0.0027], ["Cl", "8f", 0.1617, 0.2612, 0.6684]], "relaxed_in": "r²SCAN+U+rVV10 (U = 1.7 eV on Mn)", "starting_structure": "a calculated one from the Alexandria database"}, "ground_state": {"method": "r²SCAN+U+rVV10", "program": "our DFT code", "energy_above_hull_meV_per_atom": 98, "magnetic_order": "antiferromagnetic"}, "notes_on_the_results": {"notes": ["The highest energy at which Cs 5p holds most of the states is −6.13 eV, and the next band begins 2.20 eV above that. The highest energy at which K 3p holds most of the states is −11.08 eV, and the next band begins 4.80 eV above that."]}, "run_times": {"this_property": ["Our DFT code, r²SCAN+U+rVV10 single point with density of states (20 atoms, 36 k-points, 288-point k-mesh for the density of states, spin-polarised): 8.1 min on 16 vCPUs (Intel Xeon)."]}}